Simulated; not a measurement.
{"formula": "CaMg2Cu9", "space_group": "P6_3/mmc", "property": "orbital make-up of the electronic states", "method": {"name": "r²SCAN, with Löwdin's projections of the states", "program": "our DFT code", "known_error": "In our tests on 61 crystals, our DFT code and VASP agreed within 0.05 eV on a centre and 1 point on a share nine times in ten, but another choice of orbitals often changes a share by 10 to 60% of itself, and typically moves a centre by 0.1 eV, or by 0.3 for an early metal's d and 0.7 for a metal's p."}, "notes": ["Our DFT code projects the states on free atoms' orbitals, made orthogonal by Löwdin's method, and our own script averages over energy, so counts and shares are approximate.", "A shell's centre is the mean energy of the middle 80% of its filled states, over all its element's atoms, and its marks are the means around their 10% and 90% points. Its count includes its share of the bonds, so a formally empty shell has one too.", "Energies are from the Fermi level, and states are counted down to −12 eV. A shell may have gaps between its marks, so its centre is a mean and needn't be a level. Weight in a distant band can pull a mark far out, and the centre too.", "Densities of states are of both spins, and are converged to about 5%, except beside narrow peaks and in dips. Those at the Fermi level are averaged over about 0.1 eV, so beside a steep edge they take in its tail.", "The empty d shell of Ca is projected on for the shares, and not for the counts.", "The d shell of Ca is wide enough to take in part of the neighbours' states, so its weight at the Fermi level can be too high."], "caution": "Some of these results are doubtful; see the notes after them.", "structure": {"cell": {"a": 4.989, "c": 15.966}, "sites": [["Ca", "2c", "1/3", "2/3", 0.25], ["Mg", "4f", "1/3", "2/3", 0.0325], ["Cu", "2a", 0, 0, 0], ["Cu", "2b", 0, 0, 0.25], ["Cu", "2d", "1/3", "2/3", 0.75], ["Cu", "12k", 0.1681, 0.3362, 0.623]], "relaxed_in": "r²SCAN", "starting_structure": "a calculated one from the Open Quantum Materials Database"}, "values": {"filled_shells": {"Cu 3d": {"electrons_per_atom": 9.8, "centre_eV": -3.18, "lower_mark_eV": -4.4, "upper_mark_eV": -2.1}}, "states_at_the_fermi_level_per_eV_per_atom": 0.32, "mean_states_per_eV_per_atom_in_ranges_from_the_fermi_level": {"−1.5 to 0 eV": 0.33, "−0.3 to 0 eV": 0.29, "0 to 0.3 eV": 0.38, "0 to 1.5 eV": 0.38}, "shares_at_the_fermi_level_percent": {"Cu 3d": 20, "Ca 3d": 9, "the rest": 72}, "states_at_the_fermi_level_per_eV_per_atom_of_its_element": {"Ca 3d": 0.33, "Cu 3d": 0.083}}, "ground_state": {"method": "r²SCAN", "program": "our DFT code", "energy_above_hull_meV_per_atom": 0, "magnetic_order": "none"}, "notes_on_the_results": {"notes": ["Within 1.5 eV of the Fermi level the density of states, per eV and atom and averaged over about 0.1 eV, is highest (0.47) at +0.45 eV. Within 1.5 eV of the Fermi level it is lowest (0.23) at the upper end of that range.", "The rest of the states lies in shells that aren't named, such as most elements' outer s, or in no orbital, as between the atoms. At the Fermi level it is so large that the named shells are a poor description. Most metals' empty p shells aren't projected on, so their neighbours' counts and shares take in part of that weight."]}, "run_times": {"this_property": ["Our DFT code, r²SCAN single point with density of states, 2 runs (24 atoms, 192 k-points, 1,125-point k-mesh for the density of states): 85 to 91 s each on 16 vCPUs (Intel Xeon).", "Of these, the runs added for the analysis of the shells (methods run: r²SCAN) used 24 vCPU-minutes.", "Of these, the runs added for the analysis of the Fermi level (methods run: r²SCAN) used 23 vCPU-minutes.", "A calculation may also rest on runs that weren't added for it."]}}